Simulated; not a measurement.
{"formula": "Sc2MgHf", "space_group": "R-3m", "property": "Bader charges", "method": {"name": "r²SCAN, with Bader's analysis of the density", "program": "our DFT code", "known_error": "In our tests on over 100 crystals, our DFT code's and VASP's mean charges of an element differed by 0.01 e in the median, and by about 0.3 e at most, in perchlorates, where our DFT code's match a calculation with all the electrons."}, "notes": ["A Bader charge is not an oxidation state: in a salt it's usually smaller, and in an alloy it also counts how the atoms share the space.", "Our own script averages the atoms' charges, and gives any maximum of the density on a bond between two like atoms of a non-metal or metalloid to those atoms.", "Electrons between the atoms, as in an electride, count as an atom's unless the density has a maximum there.", "The values leave out spin–orbit coupling."], "caution": "The crystal's structure or ground state is in some doubt; see the notes after the results.", "values": {"mean_charges_e": {"Sc": 0.84, "Mg": -0.57, "Hf": -1.12}, "mean_basin_volumes_Å3": {"Sc": 17.5, "Mg": 28.0, "Hf": 31.8}}, "structure": {"cell": {"a": 3.226, "c": 31.546}, "sites": [["Sc", "6c", 0, 0, 0.2473], ["Mg", "3a", 0, 0, 0], ["Hf", "3b", 0, 0, 0.5]], "relaxed_in": "r²SCAN", "starting_structure": "a calculated one from the Alexandria database"}, "ground_state": {"method": "r²SCAN", "program": "our DFT code", "energy_above_hull_meV_per_atom": 49, "magnetic_order": "antiferromagnetic", "kind_of_order_is_decided_in_this_method": false}, "notes_on_the_results": {"notes": ["The remaining notes are on the crystal's structure and ground state.", "Another structure of this formula, one from OQMD in space group P4/mmm, lies 44 meV per atom below the crystal.", "The magnetic order is undecided, since the lowest states are too close to rank with confidence. DFT often gives a metal weak moments that the real one lacks, so this one's may not be real."]}, "run_times": {"this_property": ["Our DFT code, r²SCAN single point with Bader charges, 2 runs (8 atoms, 1,323 k-points, spin-polarised): 49 to 55 s each on 16 vCPUs (Intel Xeon)."]}}